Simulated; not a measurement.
{"material": "amorphous Bi₆₃Nb₂₅Al₁₂ oxide", "nominal_atomic_percent": {"Al": 4.36, "Bi": 22.91, "Nb": 9.09, "O": 63.64}, "how_its_cells_were_made": "The learned potential PET-MAD-S 1.6 cooled 6 melts of about 99 atoms (starting temperature 3500 to 4400 K) at 78 to 96 K/ps, with its pressure corrected to DFT's, to 45% of their starting temperature, and then to 300 K in a few ps. VASP, in r²SCAN+rVV10 without spin, then relaxed each glass's atoms and volume at 0 K. Springs kept the hot anions from pairing. So fast a quench leaves more disorder than a real glass has, and the composition may really crystallise or unmix.", "cell": "Number 3 of 6. One cell's values scatter about the glass's.", "atoms_in_the_cell": {"Al": 4, "Bi": 23, "Nb": 9, "O": 63}, "structure": {"method": "A learned potential's quench, last relaxed in r²SCAN+rVV10 by our DFT code.", "cubic_cell_side_angstrom": 11.61, "positions_angstrom": {"Al": [[9.83, 9.59, 0.42], [7.55, 2.75, 3.11], [10.56, 11.16, 5.13], [7.78, 7.35, 0.35]], "Bi": [[5.4, 1.99, 6.16], [4.96, 4.86, 7.97], [11.08, 8.98, 7.85], [2.54, 3.27, 2.46], [6.61, 4.57, 11.59], [7.32, 0.7, 11.51], [3.83, 7.49, 2.55], [9.26, 2.93, 5.82], [1.58, 9.32, 11.05], [10.4, 6.37, 10.38], [9.81, 2.96, 0.97], [5.87, 8.57, 5.43], [1.49, 3.36, 8.52], [5.16, 8.04, 10.39], [8.15, 6.13, 7.46], [2.69, 5.63, 11.54], [4.34, 0.33, 2.73], [3.54, 10.72, 8.72], [1.61, 9.0, 5.24], [7.53, 10.26, 8.19], [11.52, 5.8, 5.32], [8.39, 5.86, 3.11], [0.01, 0.64, 10.7]], "Nb": [[0.55, 11.4, 2.47], [7.47, 11.47, 4.92], [5.23, 4.57, 4.04], [7.91, 2.54, 9.04], [6.8, 9.61, 1.95], [0.22, 7.46, 2.1], [4.05, 2.38, 10.6], [0.86, 2.3, 5.18], [1.98, 6.83, 8.4]], "O": [[1.29, 11.26, 0.64], [4.13, 2.47, 3.54], [6.33, 10.41, 6.46], [9.02, 10.65, 5.72], [3.72, 5.04, 2.91], [9.36, 5.41, 5.9], [2.8, 7.23, 10.2], [9.41, 2.71, 7.96], [1.09, 5.67, 7.2], [5.48, 0.25, 4.52], [1.51, 5.19, 9.64], [6.21, 11.54, 1.84], [0.12, 6.29, 0.63], [8.07, 4.18, 9.98], [7.42, 7.88, 6.58], [9.58, 7.26, 8.4], [3.58, 3.35, 8.31], [11.39, 7.92, 5.98], [6.18, 2.4, 10.58], [4.35, 4.4, 10.63], [5.83, 6.27, 4.37], [11.18, 9.14, 1.51], [9.15, 3.64, 3.19], [1.25, 7.33, 3.74], [4.06, 1.88, 0.75], [7.47, 0.61, 9.04], [8.08, 1.11, 3.71], [0.32, 10.48, 5.96], [7.09, 9.62, 3.97], [10.66, 10.93, 3.4], [4.24, 0.88, 9.5], [1.72, 10.17, 3.26], [11.35, 3.56, 6.11], [1.46, 3.84, 4.18], [7.54, 7.78, 2.1], [1.69, 8.6, 7.71], [3.64, 9.8, 10.64], [3.68, 6.68, 7.66], [2.12, 2.56, 10.47], [7.42, 1.13, 6.32], [2.12, 7.75, 1.33], [2.04, 1.83, 6.41], [6.55, 3.08, 4.67], [0.24, 7.67, 9.51], [8.45, 5.68, 0.96], [9.1, 1.81, 10.74], [5.71, 9.74, 9.0], [1.29, 1.28, 3.42], [7.81, 2.32, 1.35], [6.93, 6.54, 10.61], [10.75, 1.29, 5.31], [4.91, 9.36, 2.27], [9.34, 8.0, 11.35], [10.52, 10.48, 10.71], [4.66, 4.25, 5.91], [1.43, 10.9, 9.48], [8.49, 10.35, 1.24], [4.58, 6.76, 0.73], [6.52, 4.25, 2.61], [10.44, 6.61, 3.05], [10.97, 1.19, 1.26], [6.57, 3.17, 7.78], [6.63, 8.9, 0.09]]}}, "density": {"method": "The volume that VASP's r²SCAN+rVV10 gave after the learned potential's quench.", "known_error": "It was 4% from the measured density (root mean square) in 45 oxide glasses and dense films.", "g_per_cm3": 7.17}, "thermal_conductivity": {"method": "Calculated by the harmonic theory of Allen and Feldman, in r²SCAN+rVV10 without spin, by our plane-wave PAW DFT code. That relaxed the cell's atoms again at its volume, to 0.003 eV/Å, and found its force constants by perturbation theory, at 500 eV and Γ. They were interpolated to 4×4×4 wavevectors, with the long-ranged forces of the Born charges. A mode's diffusivity sums its couplings to the others by the heat flux, and we gave that sum's delta function a Gaussian's standard deviation of 0.95 meV, which is four spacings of the lower half of the modes. The modes have Bose–Einstein statistics, and the structure is frozen at every temperature. Anharmonicity, the long free paths of sound waves, any electrons' heat and a film's interfaces are left out.", "known_error": "It usually reads low, and it failed its check on films. For about 55 bulk oxide glasses at room temperature, it gave a median 0.8 of the measured value, and 0.65 to 1.1 for eight in ten. About a quarter of those were measured as diffusivities, which we multiplied by our own heat capacities. For 19 oxide and nitride films the median was 0.8 too, but that range was 0.5 to 1.6, and it predicted the changes between one laboratory's films no better than assuming none. In–Zn and In–Ga–Zn oxides read 0.45 to 0.75, and no oxide of Hf or Zr could be checked. Other temperatures are nearly unchecked, and the cold values can be much lower still, as Si₃N₄'s was at 100 K.", "at_300_k_w_per_m_k": 0.546, "along_x_y_and_z_at_300_k_w_per_m_k": [0.482, 0.566, 0.589], "by_temperature_w_per_m_k": {"100 K": 0.281, "150 K": 0.381, "200 K": 0.455, "250 K": 0.508, "300 K": 0.546, "400 K": 0.593, "500 K": 0.619, "600 K": 0.634}}, "dielectric_response": {"method": "Perturbation theory in r²SCAN+rVV10 by our DFT code, on a shifted 2×2×2 mesh, with the ions' part from the harmonic modes at Γ. One soft mode can dominate that part in a cell.", "known_error": "These weren't themselves checked against measurements. In 356 oxide cells both constants were a median 2% above those of a method in VASP, whose static constant erred by about 25% against measured oxides. That one was 1.6 to 1.8 times too high for five of nine films with much La or Zr, and only 0.4 to 0.6 of the four highest measured constants, those of Nb₂O₅, SrTa₂O₆, LaLuO₃ and a bismuth borate.", "electronic_dielectric_constant": 4.92, "static_dielectric_constant": 29.2, "mean_born_charges_e": {"Al": 2.95, "Bi": 4.13, "Nb": 5.94, "O": -2.54}}, "run_times": ["r²SCAN+rVV10 relaxation, perturbation theory with a field and Allen–Feldman sums in our DFT code (99 atoms): 887 s on 16 vCPUs (AMD EPYC)."]}